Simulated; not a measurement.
{"formula": "BeAl2SiN4", "space_group": "I-42m", "property": "point defect", "of": {"defect": "Li on Be's site"}, "method": {"name": "HSE06 supercell at one k-point, with the atoms held where r²SCAN left them after a search in PBEsol, and corrected for its size", "program": "VASP 6.6.1, with our DFT code for the band gap and the permittivities, and pydefect 0.10.1 for the correction", "known_error": "Only two deep acceptors' levels were checked, which were 0.06 and 0.13 eV deeper than measured; it binds localised holes less deeply than our study in r²SCAN, by up to 2 eV in the widest gaps."}, "notes": ["Charges from +1 to −1 were calculated, in a supercell of 96 atoms whose images lie 9.9 Å apart. There, at one mean-value k-point, away from Γ, VASP relaxed eight defect structures with PBEsol, and then, with r²SCAN, the best at each charge that the defect held. A relaxation stops, often at its first step in the second functional, once it is predicted to gain under 4 meV more in the first or 8 meV in the second, and that gain is counted. One that runs out of steps may have up to 50 meV left. The size correction (after Kumagai and Oba) uses a static permittivity of 8.1 to 8.8 by axis.", "Only the nearest neighbours are listed, so longer bonds may be left out.", "The remaining notes are on the crystal's structure and ground state.", "The gap in r²SCAN is typically 20 to 30% too narrow, by our tests."], "caution": "Some of these results are doubtful; see the notes after them.", "structure": {"cell": {"a": 4.22, "c": 8.446}, "sites": [["Be", "2a", 0, 0, 0], ["Al", "4d", 0, 0.5, 0.25], ["Si", "2b", 0, 0, 0.5], ["N", "8i", 0.2435, 0.2435, 0.3831]], "relaxed_in": "r²SCAN", "starting_structure": "a calculated one from the Alexandria database"}, "values": {"host_band_gap_eV": 4.69, "stable_charges": [0, -1], "further_charges_may_be_stable": true, "transition_levels": [{"charges": "0/-1", "above_valence_band_eV": 0.93, "below_conduction_band_eV": 3.76}]}, "ground_state": {"method": "r²SCAN", "program": "our DFT code", "energy_above_hull_meV_per_atom": 50, "magnetic_order": "none"}, "notes_on_the_results": {"notes": ["VASP then ran HSE06 on two of the defect's structures and on the perfect cell, with the atoms held. Those are the states that were stable in r²SCAN or might become so, and the hybrid hasn't tested any other charge. The valence-band top is the perfect cell's highest level, moved by r²SCAN's step from its k-point to the true top, and the gap of 4.7 eV is HSE06's by our DFT code.", "As the Fermi level rises through the gap, the defect's charge goes from 0 to −1. (0/−1) lies 0.93 eV above the valence-band top and 3.76 eV below the conduction-band bottom. No positive state was found to be stable in the gap (but no starting structure put a second hole into the first one's distortion).", "Counting from the valence-band top, the study from r²SCAN's energies, in the same gap, has (0/−1) at 1.33 eV. That study's energy at a charge of 0 isn't plain r²SCAN's, whose self-interaction tends to spread a carrier. The trapped hole's energy is taken from its orbital, as calculated in the same structure without that carrier.", "At a charge of −1, it has 4 N at 2.00 Å, where Be had 4 N at 1.82 Å. At a charge of 0, with one unpaired electron and 64% of the atoms' spin on one N, it has 4 N at 1.94 to 2.20 Å, where Be had 4 N at 1.82 Å.", "With self-interaction taken out, the study in r²SCAN traps a hole 1.33 eV from the valence-band top, at a charge of 0. Methods can differ by half an eV or more on such a carrier, even on one structure.", "HSE06 often makes so wide a gap too narrow, by a few tenths of an eV or, in the widest, by over 2 eV, so levels may lie further from one edge or both than is given, and one just inside the true gap may be missed."]}, "run_times": {"this_property": ["Our DFT code, r²SCAN single point (8 atoms, 128 k-points): 5 s on 4 vCPUs (Intel Xeon 6975P-C).", "Our DFT code, HSE06 single point with band energies (8 atoms, 75 k-points, bands at 1 k-point): 6 s on 16 vCPUs (Intel Xeon Platinum 8488C).", "Our DFT code, r²SCAN single point with band energies (8 atoms, 245 k-points, bands at 4 k-points): 7 s on 4 vCPUs (Intel Xeon Platinum 8259CL).", "Our DFT code, r²SCAN DFPT Γ-point phonons, permittivity and Born charges with their ground state (8 atoms, 128 k-points, further k-points of its own for the field's response): 20 s on 4 vCPUs (Intel Xeon Platinum 8124M).", "pydefect, finite-size charge corrections, 13 runs: 1 to 3 s each on 4 vCPUs, summing to 28 s.", "Its runs, timed or not, include those on the perfect crystal, and the semilocal search for the defect's structures."]}}